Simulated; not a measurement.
{"formula": "TlV2Br6", "space_group": "C2/m", "property": "relaxed structure and formation energy", "method": {"name": "r²SCAN+U+rVV10 (U = 1 eV on V)", "program": "our DFT code", "known_error": "On oxides and halides with a U in our tests, it missed measured formation enthalpies by 0.03 eV per atom and volumes by 2% on average. Its competing phases and elements may have used any of our builds. Put on one zero, their energies agreed within 0.13 meV per atom in nine of ten, but about one magnetic run in fifty ended in another state."}, "notes": ["A learned potential took the relaxation's first steps, and DFT finished it. No distortion of lower symmetry was looked for, except any that an order of spins or orbitals brings, so the crystal may be unstable against one.", "The values with spin–orbit coupling rest on a further run, with no atom moved and the spins started along c. All the others leave it out. In our tests on six compounds, our DFT code and VASP differed by 0.01 eV per atom on average in the coupling's effect on the formation energy.", "The hull is built from a list of measured and predicted phases of these elements, in the same method. Most of those were relaxed by a learned potential and then loosely by DFT, which in a few left the potential's cell as it was.", "The energies of the metals with a U, and of O₂, F₂ and Cl₂, each have a shift that is fitted to measured formation enthalpies.", "The states at the Fermi level are averaged over about 0.1 eV.", "A label such as Br1 counts that element's sites, in the structure's order.", "The formation energy is relative to hcp Tl, V's fitted energy and solid Br₂.", "r²SCAN+U+rVV10 can choose the wrong magnetic order, or give one to a crystal that really has none.", "With a U, an order of the d orbitals can distort a crystal far more than it really does."], "caution": "Some of these results are doubtful; see the notes after them.", "values": {"formation_energy_eV_per_atom": -1.049, "energy_above_hull_meV_per_atom": 38, "band_gap_eV": 0.0, "states_at_fermi_level_per_eV_per_atom": 0.43, "unenhanced_sommerfeld_coefficient_mJ_per_K2_per_mol_of_atoms": 1.02, "density_g_per_cm3": 4.76, "volume_Å3_per_atom": 30.45, "magnetic_order": "ferromagnetic", "kind_of_order_is_decided_in_this_method": false, "net_moment_μB_per_formula_unit": 5.0, "formation_energy_with_spin_orbit_eV_per_atom": -1.027, "band_gap_with_spin_orbit_eV": 0.0, "states_at_fermi_level_with_spin_orbit_per_eV_per_atom": 0.43, "dimensions_of_bonding": 3, "is_polar": false, "nearest_neighbours_Å": {"V–Br": 2.58, "Tl–Br": 3.21}, "neighbours": {"Tl": "6 Br (2 at 3.21 and 4 at 3.23 Å) [TlBr₆ octahedron, angles 84 to 96°]", "V": "6 Br (2 at 2.58, 2 at 2.59 and 2 at 2.60 Å) [VBr₆ octahedron, angles 82 to 98°]", "Br1": "2 V at 2.59 Å (98° apart) and 1 Tl at 3.21 Å", "Br2": "2 V at 2.58 and 2.60 Å (97° apart) and 1 Tl at 3.23 Å"}, "shortest_distances_of_other_pairs_Å": {"V–V": 3.88}, "lowest_mixture_of_other_formulas": [{"formula": "TlVBr3", "space_group": "Pnma", "share_of_atoms": 0.556, "formation_energy_eV_per_atom": -1.117, "structure_is_by_analogy": true}, {"formula": "VBr3", "space_group": "P-1", "share_of_atoms": 0.444, "formation_energy_eV_per_atom": -1.048, "structure_is_by_analogy": true}], "energy_above_that_mixture_meV_per_atom": 38}, "structure": {"cell": {"a": 6.761, "b": 11.636, "c": 6.967, "beta": 90.99}, "sites": [["Tl", "2a", 0, 0, 0], ["V", "4h", 0, 0.3318, 0.5], ["Br", "4i", 0.3785, 0, 0.2839], ["Br", "8j", 0.1894, 0.1865, 0.713]], "relaxed_in": "r²SCAN+U+rVV10 (U = 1 eV on V)", "before_relaxation": {"source": "a calculated one from the Alexandria database", "space_group": "P-31m", "cell": {"a": 6.78, "c": 7.287}, "sites": [["Tl", "1a", 0, 0, 0], ["V", "2d", "1/3", "2/3", 0.5], ["Br", "6k", 0.3757, 0, 0.2974]]}}, "notes_on_the_results": {"notes": ["The crystal's relaxation began in space group P-31m with 9 atoms in the primitive cell, and didn't keep that symmetry.", "Through its 6 Br, Tl shares corners with 12 V. Through its 6 Br, V shares edges with 3 V, and corners with 6 Tl.", "Another structure of this formula, one from Alexandria in space group P-31m, lies 1 meV per atom above the crystal, which counts as a tie, and its volume is about 2% larger.", "The magnetic order is undecided, since the lowest states are too close to rank with confidence.", "Occupations of the d shells' natural orbitals, out of 1 for each spin, with U = 1 eV on V: V, majority 0.99, 0.98, 0.63, 0.24, 0.23 and minority 0.18, 0.17, 0.05, 0.04 × 2.", "The electrons with a U may settle in several states, and this is the lowest that a search found in this cell. The orbitals with a U have less symmetry than the starting structure, and the atoms were free to follow.", "The crystal comes out as a metal with its U, which suits insulators: a U favours moments, and an order of charges or orbitals that would open a gap can be missed."]}, "run_times": {"relaxation_and_ground_state": ["The learned potential PET-OMat, first guess at the structure, which DFT may not use (9 atoms): 9 s on 4 vCPUs (AMD EPYC).", "Our DFT code, r²SCAN+U+rVV10 single point (9 atoms, 4×4×4 k-mesh, spin-polarised): 8 s on 16 vCPUs (AMD EPYC).", "Our DFT code, r²SCAN+U+rVV10 single point (9 atoms, 4×4×4 k-mesh, spin-polarised): 1.7 min on 4 vCPUs (Intel Xeon Platinum 8259CL).", "Our DFT code, r²SCAN+U+rVV10 search for the lowest filling of the orbitals, 3 runs (9 atoms, 12 k-points, spin-polarised, light settings): 16 s to 1.9 min each on 4 vCPUs, summing to 3.8 min.", "Our DFT code, r²SCAN+U+rVV10 single point, 11 runs: from 6 s (9 atoms, 3×3×3 k-mesh, spin-polarised, light settings) to 33 s (18 atoms, 50 k-points, spin-polarised, light settings) on 4 vCPUs, summing to 3.1 min.", "Our DFT code, r²SCAN+U+rVV10 single point, 10 runs (spin-polarised): from 6 s (18 atoms, 45 k-points, light settings) to 13 s (18 atoms, 54 k-points, light settings) on 16 vCPUs (AMD EPYC), summing to 82 s.", "Our DFT code, r²SCAN+U+rVV10 single point, 4 runs (spin-polarised): from 3 s (9 atoms, 36 k-points) to 4 s (18 atoms, 48 k-points, light settings) on one H100 GPU, summing to 14 s.", "Our DFT code, r²SCAN+U+rVV10 relaxation, 2 runs (spin-polarised): 23 s (9 atoms, 150 k-points, 9 steps) and 71 s (18 atoms, 180 k-points, 5 steps) on 16 vCPUs (AMD EPYC).", "Our DFT code, r²SCAN+U+rVV10 relaxation, 4 runs (9 atoms, spin-polarised): from 4 s (360 k-points, 2 steps) to 8 s (144 k-points, 10 steps) on one H100 GPU, summing to 21 s.", "Our DFT code, r²SCAN+U+rVV10 single point with band energies (9 atoms, 360 k-points, bands at 244 k-points, spin-polarised): 31 s on 16 vCPUs (Intel Xeon).", "Our DFT code, r²SCAN+U+rVV10 single point with band energies (9 atoms, 360 k-points, bands at 15 k-points, spin-polarised): 3 s on one H100 GPU.", "Our DFT code, r²SCAN+U+rVV10 single point with density of states (9 atoms, 81 k-points, 648-point k-mesh for the density of states, spin-polarised): 14 s on 16 vCPUs (AMD EPYC).", "Our DFT code, r²SCAN+U+rVV10+SOC single point with density of states (9 atoms, 81 k-points, 648-point k-mesh for the density of states): 98 s on 16 vCPUs (AMD EPYC).", "Together these used 2.0 vCPU-hours and 38 s of an H100."]}}